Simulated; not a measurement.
{"formula": "Mg4NiCu", "space_group": "P6_222", "property": "orbital make-up of the electronic states", "method": {"name": "r²SCAN, with Löwdin's projections of the states", "program": "our DFT code", "known_error": "In our tests on 61 crystals, our DFT code and VASP agreed within 0.05 eV on a centre and 1 point on a share nine times in ten, but another choice of orbitals often changes a share by 10 to 60% of itself, and typically moves a centre by 0.1 eV, or by 0.3 for an early metal's d and 0.7 for a metal's p."}, "notes": ["Our DFT code projects the states on free atoms' orbitals, made orthogonal by Löwdin's method, and our own script averages over energy, so counts and shares are approximate.", "A shell's centre is the mean energy of the middle 80% of its filled states, over all its element's atoms, and its marks are the means around their 10% and 90% points. Its count includes its share of the bonds, so a formally empty shell has one too.", "Energies are from the Fermi level, and states are counted down to −12 eV. A shell may have gaps between its marks, so its centre is a mean and needn't be a level. Weight in a distant band can pull a mark far out, and the centre too.", "Densities of states are of both spins, and are converged to about 5%, except beside narrow peaks and in dips. Those at the Fermi level are averaged over about 0.1 eV, so beside a steep edge they take in its tail."], "caution": "Some of these results are doubtful; see the notes after them.", "structure": {"cell": {"a": 5.169, "c": 13.377}, "sites": [["Mg", "6f", 0.5, 0, 0.114], ["Mg", "6i", 0.1616, 0.3232, 0], ["Ni", "3b", 0, 0, 0.5], ["Cu", "3d", 0.5, 0, 0.5]], "relaxed_in": "r²SCAN", "starting_structure": "a calculated one from the Materials Project"}, "values": {"filled_shells": {"Ni 3d": {"electrons_per_atom": 9.2, "centre_eV": -1.49, "lower_mark_eV": -2.5, "upper_mark_eV": -0.8}, "Cu 3d": {"electrons_per_atom": 9.8, "centre_eV": -3.34, "lower_mark_eV": -3.7, "upper_mark_eV": -2.6}}, "states_at_the_fermi_level_per_eV_per_atom": 0.38, "mean_states_per_eV_per_atom_in_ranges_from_the_fermi_level": {"−1.5 to 0 eV": 0.86, "−0.3 to 0 eV": 0.45, "0 to 0.3 eV": 0.28, "0 to 1.5 eV": 0.33}, "shares_at_the_fermi_level_percent": {"Ni 3d": 21, "Cu 3d": 2, "the rest": 76}, "states_at_the_fermi_level_per_eV_per_atom_of_its_element": {"Ni 3d": 0.49, "Cu 3d": 0.052}}, "ground_state": {"method": "r²SCAN", "program": "our DFT code", "energy_above_hull_meV_per_atom": 0, "magnetic_order": "none"}, "notes_on_the_results": {"notes": ["Within 1.5 eV of the Fermi level the density of states, per eV and atom and averaged over about 0.1 eV, is highest (2.26) at the lower end of that range. Within 1.5 eV of the Fermi level it is lowest (0.26) at +0.20 eV.", "The rest of the states lies in shells that aren't named, such as most elements' outer s, or in no orbital, as between the atoms. At the Fermi level it is so large that the named shells are a poor description. Most metals' empty p shells aren't projected on, so their neighbours' counts and shares take in part of that weight."]}, "run_times": {"this_property": ["Our DFT code, r²SCAN single point with density of states (18 atoms, 192 k-points, 1,125-point k-mesh for the density of states): 54 s on 16 vCPUs (AMD EPYC)."]}}